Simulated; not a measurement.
{"formula": "BiSnSe", "space_group": "Cm", "property": "relaxed structure and formation energy", "method": {"name": "r²SCAN+rVV10", "program": "dft"}, "notes": ["A learned potential took the relaxation's first steps, and DFT finished it. No distortion of lower symmetry was looked for, except any that an order of spins or orbitals brings, so the crystal may be unstable against one.", "The values with spin–orbit coupling rest on a further run, with no atom moved. All the others leave it out.", "The hull is built from a list of measured and predicted phases of these elements, in the same method. Most of those were relaxed by a learned potential and then loosely by DFT, which in a few left the potential's cell as it was.", "Without spin–orbit coupling, which lowers free atoms of Tl, Pb, Bi and Po, the cohesive energy is too high.", "A label such as Bi1 counts that element's sites, in the structure's order.", "The formation energy is relative to rhombohedral Bi, grey Sn and trigonal Se.", "Our list of phases has no other structure of this formula, so none was compared."], "caution": "Some of these results are doubtful; see the notes after them.", "values": {"formation_energy_eV_per_atom": -0.253, "energy_above_hull_meV_per_atom": 66, "cohesive_energy_eV_per_atom": 3.16, "band_gap_eV": 0.0, "states_at_fermi_level_per_eV_per_atom": 0.016, "unenhanced_sommerfeld_coefficient_mJ_per_K2_per_mol_of_atoms": 0.04, "density_g_per_cm3": 7.44, "volume_Å3_per_atom": 30.26, "magnetic_order": "none", "formation_energy_with_spin_orbit_eV_per_atom": -0.247, "band_gap_with_spin_orbit_eV": 0.0, "states_at_fermi_level_with_spin_orbit_per_eV_per_atom": 0.02, "dimensions_of_bonding": 3, "is_polar": true, "nearest_neighbours_Å": {"Sn–Se": 2.71, "Bi–Bi": 3.0}, "neighbours": {"Bi1": "2 Bi at 3.00 Å and 4 Sn (1 at 3.12, 1 at 3.15 and 2 at 3.52 Å)", "Bi2": "2 Bi at 3.00 Å and 4 Se (1 at 3.08, 1 at 3.19 and 2 at 3.51 Å) [BiSe₄, all to one side, with angles of 74, 75, 101 and 173°]", "Sn1": "4 Se (2 at 2.80 and 2 at 3.29 Å) and 2 Bi at 3.12 and 3.15 Å", "Sn2": "3 Se (1 at 2.71 and 2 at 2.80 Å) and 2 Bi at 3.52 Å [SnSe₃, with angles of 92 and 99°]", "Se1": "4 Sn (2 at 2.80 and 2 at 3.29 Å) and 2 Bi at 3.08 and 3.19 Å [SeSn₄Bi₂ octahedron, uneven bonds, angles 81 to 100°]", "Se2": "3 Sn (1 at 2.71 and 2 at 2.80 Å) and 2 Bi at 3.51 Å [SeSn₃ trigonal pyramid]"}, "lowest_mixture_of_other_formulas": [{"formula": "SnSe", "space_group": "Pnma", "share_of_atoms": 0.667, "formation_energy_eV_per_atom": -0.478, "structure_is_from": "the Materials Project"}, {"formula": "Bi", "share_of_atoms": 0.333}], "energy_above_that_mixture_meV_per_atom": 66}, "structure": {"cell": {"a": 14.298, "b": 4.274, "c": 6.258, "beta": 108.29}, "sites": [["Bi", "2a", 0, 0, 0], ["Bi", "2a", 0.3447, 0, 0.8982], ["Sn", "2a", 0.0152, 0, 0.5127], ["Sn", "2a", 0.7004, 0, 0.2456], ["Se", "2a", 0.3313, 0, 0.3981], ["Se", "2a", 0.6487, 0, 0.626]], "relaxed_in": "r²SCAN+rVV10", "before_relaxation": {"source": "a calculated one from the Alexandria database", "space_group": "Cm", "cell": {"a": 14.587, "b": 4.329, "c": 6.352, "beta": 109.9}, "sites": [["Bi", "2a", 0, 0, 0], ["Bi", "2a", 0.3457, 0, 0.8962], ["Sn", "2a", 0.0189, 0, 0.5166], ["Sn", "2a", 0.6984, 0, 0.2502], ["Se", "2a", 0.3321, 0, 0.387], ["Se", "2a", 0.6535, 0, 0.6394]]}}, "notes_on_the_results": {"notes": ["The states at the Fermi level are averaged over about 0.1 eV. The mesh of k-points doesn't resolve so few, so they and the Sommerfeld coefficient are only rough.", "Through its 4 Se, Bi2 shares edges with 3 Sn, and corners with 4 Bi (Bi–Se–Bi 75 to 173°) and 8 Sn. Through its 4 Se, Sn1 shares edges with 1 Bi and 3 Sn, and corners with 6 Bi and 4 Sn (Sn–Se–Sn 97 to 167°). Through its 3 Se, Sn2 shares edges with 2 Bi and 1 Sn, and corners with 2 Bi and 6 Sn (Sn–Se–Sn 97 to 167°).", "No moments survive from a start with parallel spins.", "Any gap is under 0.05 eV, as the valence and conduction bands touch or nearly do.", "With spin–orbit coupling it has no gap, as the valence and conduction bands touch. Without it there is none, as they overlap by at least 0.02 eV.", "Its bands, in r²SCAN+rVV10, touch or overlap only slightly, and that functional can close a real gap."], "on_the_method": {"known_error": "On compounds with a large volume per atom in our tests, it missed measured formation enthalpies by 0.06 eV per atom and volumes by 1.7% on average. Its competing phases and elements may have used any of our builds. Put on one zero, their energies agreed within 0.13 meV per atom in nine of ten, but about one magnetic run in fifty ended in another state."}}, "run_times": {"relaxation_and_ground_state": ["The learned potential PET-MAD, first guess at the structure, which DFT may not use (6 atoms): 14 s on 4 vCPUs (AMD EPYC).", "r²SCAN+rVV10 single point, 2 runs (6 atoms): 32 s (243 k-points) and 35 s (64 k-points, spin-polarised) on 4 vCPUs (Intel Xeon).", "r²SCAN+rVV10 relaxation, 2 runs (6 atoms): 12 s (243 k-points, 5 steps) and 16 s (120 k-points, 7 steps) on 16 vCPUs (Intel Xeon).", "r²SCAN+rVV10 single point with band energies, 4 runs (6 atoms, 135 k-points): from 13 s (bands at 218 k-points) to 80 s (bands at 1,219 k-points) on 16 vCPUs (Intel Xeon), summing to 2.2 min.", "r²SCAN+rVV10 single point with band energies, 2 runs (6 atoms, 135 k-points): 27 s (bands at 30 k-points) and 38 s (bands at 82 k-points) on 4 vCPUs (Intel Xeon).", "r²SCAN+rVV10 single point with density of states (6 atoms, 135 k-points, 1,080-point k-mesh for the density of states): 38 s on 16 vCPUs (Intel Xeon).", "r²SCAN+rVV10+SOC single point with density of states (6 atoms, 135 k-points, 1,080-point k-mesh for the density of states): 2.9 min on 16 vCPUs (Intel Xeon).", "r²SCAN+rVV10+SOC single point with band energies, 2 runs (6 atoms, 135 k-points): 19 s (bands at 14 k-points) and 85 s (with a search for the band edges over many further k-points) on 16 vCPUs (Intel Xeon).", "Together these used 2.3 vCPU-hours."]}}